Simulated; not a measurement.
{"material": "amorphous SiO₂/largely crystalline HfO₂ with an oxide layer of 75% Lu and 25% P", "family": "dipole layers between amorphous silica and largely crystalline hafnia", "design": {"dopant": "Lu", "codopant": "P", "share": 25}, "added_cations_1e14_per_cm2": {"Lu": 5.44, "P": 1.81}, "method": "Learned potentials made this structure. NEP89 quenched the two films, and PET-MAD relaxed them, and then, with every mass set to 25 u, melted the middle of the stack at 5000 K, held it at 3200 K for 4.5 ps, cooled it to 1400 K in 9 ps and then to 100 K, and relaxed it. r²SCAN at 500 eV (PAW, Γ point, dipole correction) then relaxed it for up to 12 steps, towards 0.12 eV/Å. Atoms tagged 0 stayed where the potentials put them, and those tagged 2 moved as one body. The undoped stacks' and crystalline oxides' values were calculated beforehand in the DFT code, with the same PAW files. A threshold shift is the vacuum step of a blank, which is the same stack with a layer of HfO₂, less this stack's. In trials with P alone, no chain of bonds joined the silica to the hafnia in 3 of 16 cells. The shift of such a cell is that of two separate faces with the oxide between them, and not of a bonded gate stack.", "check_against_measurements": "This method missed its check: for six elements, differences between mean shifts were 0.32 V off, where 0.25 was allowed and predicting no change gives 0.44. That supports a large change's direction, and not its size. The other quantities are unchecked. No measured shift was compared for Lu. No measured shift was compared for P.", "limits": "There is no silicon channel, gate metal or fixed charge, and the layer was put at the interface by hand. The potentials have no explicit long-range electrostatics. PET-MAD's energies favour large dipoles more than r²SCAN's do, so it probably exaggerates differences between layers. The slab's free faces can set its gap. The melt's height is fixed by an assumed volume for each oxide, which the added thickness mostly repeats.", "note": "This is one small glass. Its step scatters from glass to glass by 0.6 to 1.2 V, depending on the layer, so only the mean of many is a prediction. A state's shares are as the DFT code divides it among the atoms, and another division would give other shares.", "zero_of_the_shifts": "The blank only adds HfO₂ to HfO₂, which should shift nothing, yet its vacuum step lies 0.26 ± 0.05 V from that of the stack with no layer, for an unknown cause. So the zero of these shifts is unsure by about that much, and those from the blank were mostly more negative than the measured ones.", "threshold_shift_of_all_cells_V": {"mean": -0.301, "standard_error": 0.088, "cells": 125, "mean_from_the_stack_with_no_layer": -0.046}, "r2SCAN": {"vacuum_step_hafnia_less_silica_eV": -0.148, "slab_gap_eV": 4.424, "highest_filled_state_shares": {"Si": 0.01, "O": 0.92, "Hf": 0.02, "Lu": 0.05, "P": 0.0}, "lowest_empty_state_shares": {"Si": 0.0, "O": 0.48, "Hf": 0.5, "Lu": 0.01, "P": 0.0}, "threshold_shift_V": -0.249, "largest_force_left_eV_per_angstrom": 0.172, "dopants": {"Lu": {"effective_coordination_number": 5.33, "oxygen_bond_angstrom": 2.216, "share_of_its_oxygens_on_Si": 0.58, "share_of_its_oxygens_on_Hf": 0.54}, "P": {"effective_coordination_number": 3.94, "oxygen_bond_angstrom": 1.536, "share_of_its_oxygens_on_Si": 0.0, "share_of_its_oxygens_on_Hf": 0.75}}, "Si_O_Si_bridges": 41, "oxygens_on_one_Si": 15, "O_O_bonds": 0}, "structure_from_the_learned_potentials": {"cell_angstrom": [10.5, 10.5, 30.0], "elements": "Si O O Si Si Si Si O O Si Si O Si O O O O O O Si O O Si O O O O Si O Si O Si O O O O O O Si O O O Si O Si O Si Si O Si O Si Si O O Si O O O O O O O Si O Si O O O O O O O O O O Hf O O O O O O Hf Hf O Hf Hf Hf Hf O Hf O O Hf Hf Hf O O O O O O Hf Hf O O O O O O O Hf O O Hf O O O O O Hf O Hf O O O O O O O Hf O Hf O Hf Hf O O O Hf O Hf Hf Lu O Lu O O Lu O O O Lu P O O O O O O Lu O Lu O P", "tags": "1110011111001010100011011001101010001010101110000111001010011011011101011112112112111111121112112111212211211121221112212111221212211211211122111111111111111111111111", "positions_angstrom": [[0.762, 10.103, 10.785], [3.14, 2.362, 10.116], [3.817, 7.412, 10.3], [3.596, 3.694, 6.416], [5.059, 10.08, 8.236], [8.848, 4.527, 11.664], [3.824, 5.972, 11.018], [6.192, 3.862, 13.17], [1.411, 0.924, 11.551], [0.31, 1.995, 17.074], [6.963, 6.134, 8.004], [6.933, 4.547, 8.294], [10.397, 8.569, 13.285], [4.485, 0.013, 5.026], [5.598, 6.273, 11.543], [4.47, 0.942, 7.54], [2.035, 9.212, 10.424], [0.477, 1.61, 7.683], [4.698, 9.013, 7.088], [1.615, 8.083, 6.875], [3.535, 5.714, 12.658], [10.407, 5.986, 9.08], [4.222, 6.594, 6.369], [1.623, 3.128, 12.528], [8.072, 3.53, 10.617], [10.227, 4.294, 7.025], [6.672, 10.283, 8.403], [3.616, 8.943, 10.78], [8.937, 7.891, 13.595], [5.058, 1.201, 6.023], [10.413, 4.593, 11.137], [3.952, 9.093, 5.624], [10.279, 0.019, 9.567], [4.401, 7.62, 5.088], [2.312, 8.982, 5.666], [0.42, 6.954, 6.802], [7.384, 4.187, 15.719], [8.428, 6.353, 7.301], [4.308, 3.295, 9.47], [5.656, 6.439, 7.111], [10.303, 9.444, 11.894], [4.059, 3.789, 7.964], [3.759, 1.762, 14.129], [8.172, 5.978, 11.439], [7.217, 3.239, 9.25], [4.502, 2.638, 5.572], [7.608, 0.792, 7.504], [0.862, 3.185, 7.5], [8.03, 2.126, 8.375], [6.955, 6.929, 10.944], [9.937, 3.369, 17.536], [0.881, 4.99, 9.888], [9.959, 5.845, 7.542], [2.048, 3.235, 6.4], [10.475, 9.797, 14.39], [10.395, 0.1, 7.937], [6.902, 7.048, 9.342], [1.39, 3.783, 8.927], [3.802, 5.15, 5.768], [4.442, 9.828, 9.683], [4.071, 9.193, 12.296], [8.996, 0.065, 7.075], [0.636, 2.44, 15.557], [7.408, 8.307, 13.317], [0.916, 9.347, 7.676], [2.537, 2.166, 11.604], [5.769, 2.603, 9.612], [4.368, 4.667, 10.27], [6.688, 1.162, 6.188], [2.098, 5.653, 10.69], [2.917, 7.122, 7.284], [9.161, 4.256, 13.23], [3.775, 7.419, 21.57], [3.887, 2.361, 20.815], [9.487, 9.871, 20.166], [6.758, 0.21, 24.974], [6.16, 5.04, 17.001], [7.09, 9.719, 14.078], [8.688, 5.986, 23.334], [1.337, 3.559, 20.408], [3.378, 3.071, 14.961], [9.952, 3.946, 22.593], [3.958, 4.947, 20.091], [4.941, 2.875, 19.151], [0.429, 4.524, 19.018], [4.383, 0.936, 18.614], [2.944, 4.633, 16.057], [5.094, 6.547, 20.401], [0.115, 2.3, 21.544], [5.285, 5.786, 23.844], [9.184, 7.579, 21.217], [5.632, 2.233, 22.055], [1.642, 5.177, 17.597], [3.598, 9.378, 23.802], [5.633, 10.1, 20.045], [10.392, 5.899, 21.935], [7.624, 7.564, 22.628], [3.787, 10.218, 20.925], [4.486, 9.034, 16.354], [5.973, 7.114, 16.94], [6.67, 4.788, 24.818], [0.954, 7.408, 13.165], [0.39, 7.487, 23.098], [5.518, 9.829, 23.784], [1.615, 7.314, 18.216], [6.694, 8.346, 20.787], [7.432, 2.653, 22.884], [6.232, 6.108, 22.02], [7.19, 9.844, 18.669], [6.365, 1.479, 20.041], [2.01, 2.449, 22.719], [1.072, 6.359, 19.867], [2.762, 0.521, 22.547], [6.083, 7.857, 23.954], [7.35, 1.11, 16.333], [8.382, 8.464, 19.488], [4.678, 5.438, 15.407], [6.403, 0.242, 22.167], [4.644, 4.073, 22.821], [3.856, 1.919, 12.498], [3.531, 6.518, 24.346], [2.946, 4.043, 21.743], [1.958, 9.17, 18.7], [2.513, 0.434, 19.257], [8.566, 9.244, 23.245], [9.91, 0.778, 22.689], [6.903, 3.281, 18.214], [8.922, 2.373, 24.924], [9.698, 7.412, 18.29], [1.858, 5.612, 22.312], [4.478, 1.264, 23.37], [7.743, 4.156, 19.82], [8.967, 1.544, 14.188], [8.2, 0.902, 23.805], [4.468, 3.984, 17.499], [10.189, 9.327, 22.042], [8.324, 4.029, 24.019], [9.154, 2.564, 20.047], [1.344, 0.761, 20.844], [6.703, 5.77, 18.987], [2.481, 7.645, 23.102], [1.476, 9.576, 22.85], [8.625, 10.454, 15.403], [5.403, 5.538, 13.514], [1.357, 5.367, 12.861], [1.309, 5.013, 14.937], [6.998, 2.46, 14.493], [8.722, 8.608, 16.375], [7.18, 8.353, 11.692], [0.673, 1.265, 13.775], [9.813, 0.711, 17.117], [2.725, 0.531, 14.363], [0.644, 7.675, 16.413], [8.041, 1.3, 18.372], [9.654, 7.461, 16.707], [4.872, 8.31, 18.857], [6.304, 7.311, 13.959], [9.148, 6.124, 16.224], [6.129, 3.786, 20.76], [9.376, 5.241, 20.139], [5.227, 1.182, 14.508], [9.723, 4.276, 15.325], [3.487, 6.952, 17.382], [4.742, 9.61, 14.252], [1.576, 1.813, 18.05], [4.732, 7.91, 17.331]]}, "structure_after_r2SCAN": {"cell_angstrom": [10.5, 10.5, 30.0], "elements": "Si O O Si Si Si Si O O Si Si O Si O O O O O O Si O O Si O O O O Si O Si O Si O O O O O O Si O O O Si O Si O Si Si O Si O Si Si O O Si O O O O O O O Si O Si O O O O O O O O O O Hf O O O O O O Hf Hf O Hf Hf Hf Hf O Hf O O Hf Hf Hf O O O O O O Hf Hf O O O O O O O Hf O O Hf O O O O O Hf O Hf O O O O O O O Hf O Hf O Hf Hf O O O Hf O Hf Hf Lu O Lu O O Lu O O O Lu P O O O O O O Lu O Lu O P", "tags": "1110011111001010100011011001101010001010101110000111001010011011011101011112112112111111121112112111212211211121221112212111221212211211211122111111111111111111111111", "positions_angstrom": [[0.765, 10.063, 10.78], [3.142, 2.257, 10.042], [3.854, 7.358, 10.288], [3.596, 3.694, 6.416], [5.059, 10.08, 8.236], [8.837, 4.451, 11.668], [3.809, 5.926, 11.034], [6.176, 3.652, 13.136], [1.427, 0.89, 11.477], [0.071, 1.788, 17.046], [6.963, 6.134, 8.004], [6.933, 4.547, 8.294], [10.372, 8.587, 13.356], [4.485, 0.013, 5.026], [5.584, 6.132, 11.524], [4.47, 0.942, 7.54], [1.994, 9.108, 10.426], [0.477, 1.61, 7.683], [4.698, 9.013, 7.088], [1.615, 8.083, 6.875], [3.503, 5.674, 12.671], [10.393, 5.98, 9.081], [4.222, 6.594, 6.369], [1.602, 3.112, 12.412], [8.07, 3.501, 10.588], [10.227, 4.294, 7.025], [6.672, 10.283, 8.403], [3.596, 8.881, 10.761], [8.809, 8.254, 13.758], [5.058, 1.201, 6.023], [10.392, 4.584, 11.13], [3.952, 9.093, 5.624], [10.266, -0.032, 9.569], [4.401, 7.62, 5.088], [2.312, 8.982, 5.666], [0.42, 6.954, 6.802], [7.348, 3.844, 15.746], [8.428, 6.353, 7.301], [4.292, 3.244, 9.454], [5.656, 6.439, 7.111], [10.344, 9.542, 12.006], [4.059, 3.789, 7.964], [3.627, 1.736, 14.079], [8.171, 5.92, 11.505], [7.205, 3.233, 9.235], [4.502, 2.638, 5.572], [7.608, 0.792, 7.504], [0.862, 3.185, 7.5], [8.03, 2.126, 8.375], [6.936, 6.83, 10.971], [9.742, 3.176, 17.536], [0.869, 4.989, 9.891], [9.959, 5.845, 7.542], [2.048, 3.235, 6.4], [10.6, 9.702, 14.536], [10.395, 0.1, 7.937], [6.92, 7.001, 9.371], [1.39, 3.783, 8.927], [3.802, 5.15, 5.768], [4.409, 9.794, 9.67], [3.998, 9.113, 12.294], [8.996, 0.065, 7.075], [0.394, 2.241, 15.519], [7.237, 8.2, 13.347], [0.916, 9.347, 7.676], [2.525, 2.131, 11.535], [5.766, 2.585, 9.595], [4.27, 4.575, 10.309], [6.688, 1.162, 6.188], [2.073, 5.674, 10.687], [2.917, 7.122, 7.284], [9.141, 4.052, 13.203], [3.45, 6.94, 21.533], [3.541, 1.933, 20.732], [9.172, 9.295, 20.093], [6.397, -0.284, 24.931], [6.038, 4.68, 16.974], [6.712, 9.515, 14.132], [8.327, 5.492, 23.291], [0.982, 3.117, 20.38], [3.158, 3.001, 14.907], [9.591, 3.452, 22.549], [3.633, 4.489, 20.044], [4.643, 2.503, 19.082], [0.274, 4.257, 19.0], [4.078, 0.607, 18.507], [2.842, 4.554, 16.059], [4.777, 6.081, 20.375], [-0.249, 1.801, 21.467], [4.924, 5.292, 23.8], [8.804, 7.056, 21.172], [5.267, 1.769, 21.991], [1.47, 4.91, 17.558], [3.237, 8.884, 23.759], [5.332, 9.637, 20.054], [10.016, 5.396, 21.945], [7.263, 7.07, 22.584], [3.462, 9.816, 20.858], [4.343, 8.728, 16.342], [5.799, 6.782, 16.985], [6.309, 4.294, 24.774], [0.732, 7.3, 13.142], [0.029, 6.993, 23.054], [5.157, 9.335, 23.74], [1.406, 7.016, 18.166], [6.346, 7.852, 20.752], [7.071, 2.159, 22.841], [5.879, 5.611, 21.99], [6.857, 9.376, 18.678], [6.001, 1.03, 20.027], [1.649, 1.956, 22.675], [0.837, 6.077, 19.815], [2.401, 0.027, 22.503], [5.722, 7.363, 23.911], [7.202, 0.743, 16.22], [8.029, 7.916, 19.405], [4.671, 5.161, 15.366], [6.042, -0.252, 22.123], [4.283, 3.579, 22.777], [3.827, 1.909, 12.462], [3.17, 6.024, 24.302], [2.576, 3.54, 21.718], [1.777, 8.867, 18.598], [2.241, 0.136, 19.199], [8.205, 8.75, 23.202], [9.549, 0.284, 22.646], [6.632, 2.831, 18.176], [8.562, 1.88, 24.88], [9.409, 6.848, 18.214], [1.498, 5.118, 22.268], [4.117, 0.77, 23.327], [7.494, 3.654, 19.787], [8.812, 1.161, 14.028], [7.839, 0.408, 23.761], [4.287, 3.73, 17.456], [9.827, 8.823, 21.995], [7.963, 3.535, 23.976], [8.776, 1.999, 20.007], [1.003, 0.309, 20.785], [6.528, 5.355, 18.975], [2.12, 7.151, 23.058], [1.116, 9.082, 22.807], [8.525, 10.129, 15.305], [5.394, 5.322, 13.492], [1.331, 5.284, 12.861], [1.204, 4.917, 14.922], [6.931, 2.179, 14.442], [8.53, 8.44, 16.574], [7.108, 8.259, 11.723], [0.521, 1.147, 13.678], [9.594, 0.496, 17.079], [2.606, 0.481, 14.252], [0.406, 7.482, 16.433], [7.728, 0.809, 18.302], [9.418, 7.213, 16.682], [4.516, 7.869, 18.826], [6.504, 6.915, 13.946], [8.9, 6.036, 15.913], [5.841, 3.343, 20.701], [9.144, 4.734, 20.123], [5.049, 1.134, 14.559], [9.631, 4.135, 15.307], [3.257, 6.619, 17.167], [4.452, 9.582, 14.318], [1.339, 1.572, 18.018], [4.527, 7.56, 17.278]]}, "run_times": ["melt and quench of 2 cells with the learned potential PET-MAD, 64 runs (166 atoms): 4,031 to 7,036 s each on 4 vCPUs (AMD EPYC).", "r²SCAN relaxation, 126 runs (166 atoms): 109 to 1,159 s each on 16 vCPUs (AMD EPYC, Intel Xeon).", "HSE06 single point, 4 runs (166 atoms): 487 to 1,197 s each on 16 vCPUs (AMD EPYC, Intel Xeon)."]}